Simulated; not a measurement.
{"formula": "ZrCuAu2Zn2", "space_group": "P-3m1", "property": "orbital make-up of the electronic states", "method": {"name": "r²SCAN, with Löwdin's projections of the states", "program": "our DFT code", "known_error": "In our tests on 61 crystals, our DFT code and VASP agreed within 0.05 eV on a centre and 1 point on a share nine times in ten, but another choice of orbitals often changes a share by 10 to 60% of itself, and typically moves a centre by 0.1 eV, or by 0.3 for an early metal's d and 0.7 for a metal's p."}, "notes": ["Our DFT code projects the states on free atoms' orbitals, made orthogonal by Löwdin's method, and our own script averages over energy, so counts and shares are approximate.", "A shell's centre is the mean energy of the middle 80% of its filled states, over all its element's atoms, and its marks are the means around their 10% and 90% points. Its count includes its share of the bonds, so a formally empty shell has one too.", "In our tests against measurement (in arXiv:1505.05245 and arXiv:2007.11150), r²SCAN put the d states of Zn and Cd 1.6 to 3.2 eV too high.", "Energies are from the Fermi level, and states are counted down to −12 eV, or −17 for Zr 4d and Zn 3d. A shell may have gaps between its marks, so its centre is a mean and needn't be a level. Weight in a distant band can pull a mark far out, and the centre too.", "Densities of states are of both spins, and are converged to about 5%, except beside narrow peaks and in dips. Those at the Fermi level are averaged over about 0.1 eV, so beside a steep edge they take in its tail.", "The rest of the states lies in shells that aren't named, such as most elements' outer s, or in no orbital, as between the atoms. Most metals' empty p shells aren't projected on, so their neighbours' counts and shares take in part of that weight.", "These states are calculated without spin–orbit coupling, which would split Au 5d."], "values": {"filled_shells": {"Zr 4d": {"electrons_per_atom": 3.3, "centre_eV": -2.42, "lower_mark_eV": -6.3, "upper_mark_eV": -0.2}, "Cu 3d": {"electrons_per_atom": 9.8, "centre_eV": -2.84, "lower_mark_eV": -3.9, "upper_mark_eV": -2.2}, "Au 5d": {"electrons_per_atom": 9.6, "centre_eV": -5.28, "lower_mark_eV": -7.0, "upper_mark_eV": -4.0}, "Zn 3d": {"electrons_per_atom": 10.0, "centre_eV": -7.57, "lower_mark_eV": -7.9, "upper_mark_eV": -6.4}}, "states_at_the_fermi_level_per_eV_per_atom": 0.57, "mean_states_per_eV_per_atom_in_ranges_from_the_fermi_level": {"−1.5 to 0 eV": 0.43, "−0.3 to 0 eV": 0.56, "0 to 0.3 eV": 0.49, "0 to 1.5 eV": 0.41}, "shares_at_the_fermi_level_percent": {"Zr 4d": 57, "Au 5d": 7, "Cu 3d": 3, "Zn 3d": 1, "the rest": 32}, "states_at_the_fermi_level_per_eV_per_atom_of_its_element": {"Zr 4d": 1.96, "Cu 3d": 0.11, "Au 5d": 0.13, "Zn 3d": 0.013}}, "structure": {"cell": {"a": 4.378, "c": 5.93}, "sites": [["Zr", "1a", 0, 0, 0], ["Cu", "1b", 0, 0, 0.5], ["Au", "2d", "1/3", "2/3", 0.2425], ["Zn", "2d", "1/3", "2/3", 0.6903]], "relaxed_in": "r²SCAN", "starting_structure": "a calculated one from the Alexandria database"}, "ground_state": {"method": "r²SCAN", "program": "our DFT code", "energy_above_hull_meV_per_atom": 59, "magnetic_order": "none"}, "notes_on_the_results": {"notes": ["Within 1.5 eV of the Fermi level the density of states, per eV and atom and averaged over about 0.1 eV, is highest (0.57) at the Fermi level. Within 1.5 eV of the Fermi level it is lowest (0.32) at −0.80 eV."]}, "run_times": {"this_property": ["Our DFT code, r²SCAN single point with density of states (6 atoms, 486 k-points, 3,179-point k-mesh for the density of states): 33 s on 4 vCPUs (AMD EPYC)."]}}